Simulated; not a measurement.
{"formula": "Ti4NbFe", "space_group": "C2/m", "property": "orbital make-up of the electronic states", "method": {"name": "r²SCAN, with Löwdin's projections of the states", "program": "our DFT code", "known_error": "In our tests on 61 crystals, our DFT code and VASP agreed within 0.05 eV on a centre and 1 point on a share nine times in ten, but another choice of orbitals often changes a share by 10 to 60% of itself, and typically moves a centre by 0.1 eV, or by 0.3 for an early metal's d and 0.7 for a metal's p."}, "notes": ["Our DFT code projects the states on free atoms' orbitals, made orthogonal by Löwdin's method, and our own script averages over energy, so counts and shares are approximate.", "A shell's centre is the mean energy of the middle 80% of its filled states, over all its element's atoms, and its marks are the means around their 10% and 90% points. Its count includes its share of the bonds, so a formally empty shell has one too.", "Energies are from the Fermi level, and states are counted down to −12 eV, or −17 for Ti 3d and Nb 4d. A shell may have gaps between its marks, so its centre is a mean and needn't be a level. Weight in a distant band can pull a mark far out, and the centre too.", "Densities of states are of both spins, and are converged to about 5%, except beside narrow peaks and in dips. Those at the Fermi level are averaged over about 0.1 eV, so beside a steep edge they take in its tail.", "The rest of the states lies in shells that aren't named, such as most elements' outer s, or in no orbital, as between the atoms. Most metals' empty p shells aren't projected on, so their neighbours' counts and shares take in part of that weight.", "The remaining notes are on the crystal's structure and ground state.", "r²SCAN puts the magnetic metals Cr, Fe and Co too low in energy beside many of their compounds, so one that has been made can seem unstable, most of all where that element is among its competing phases.", "r²SCAN can give a metal moments that are too large, or that the real one lacks, and can choose the wrong order."], "values": {"filled_shells": {"Ti 3d": {"electrons_per_atom": 2.9, "centre_eV": -1.51, "lower_mark_eV": -3.0, "upper_mark_eV": -0.3}, "Nb 4d": {"electrons_per_atom": 4.5, "centre_eV": -1.83, "lower_mark_eV": -3.2, "upper_mark_eV": -0.4}, "Fe 3d": {"electrons_per_atom": 6.9, "centre_eV": -1.93, "lower_mark_eV": -3.0, "upper_mark_eV": -1.0}}, "states_at_the_fermi_level_per_eV_per_atom": 0.96, "mean_states_per_eV_per_atom_in_ranges_from_the_fermi_level": {"−1.5 to 0 eV": 1.28, "−0.3 to 0 eV": 1.04, "0 to 0.3 eV": 1.05, "0 to 1.5 eV": 1.17}, "shares_at_the_fermi_level_percent": {"Ti 3d": 65, "Nb 4d": 14, "Fe 3d": 6, "the rest": 15}, "states_at_the_fermi_level_per_eV_per_atom_of_its_element": {"Ti 3d": 0.94, "Nb 4d": 0.81, "Fe 3d": 0.36}}, "structure": {"cell": {"a": 9.405, "b": 4.426, "c": 5.544, "beta": 124.47}, "sites": [["Ti", "4i", 0.3044, 0, 0.6645], ["Ti", "4i", 0.3487, 0, 0.1945], ["Nb", "2a", 0, 0, 0], ["Fe", "2c", 0, 0, 0.5]], "relaxed_in": "r²SCAN", "starting_structure": "a calculated one from the Alexandria database"}, "ground_state": {"method": "r²SCAN", "program": "our DFT code", "energy_above_hull_meV_per_atom": 81, "magnetic_order": "ferrimagnetic"}, "notes_on_the_results": {"notes": ["Within 1.5 eV of the Fermi level the density of states, per eV and atom and averaged over about 0.1 eV, is highest (1.99) at −1.45 eV. Within 1.5 eV of the Fermi level it is lowest (0.96) at the Fermi level."]}, "run_times": {"this_property": ["Our DFT code, r²SCAN single point with density of states (6 atoms, 10×10×10 k-mesh, 19×19×19 k-mesh for the density of states, spin-polarised): 2.1 min on 16 vCPUs (AMD EPYC)."]}}